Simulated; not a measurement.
{"fragment": "TiI4", "formula": "TiI4", "covered_by": "C2H5*, 8 in the cell, or 5.7 a nm²", "face": "Al₃Ti(110)", "about": "Part of a network of reactions for the thermal atomic layer deposition of Al3Ti on itself. The slab was cut from the crystal at rev-vdW-DF2's lattice (a = 3.833, c = 8.610 Å), and is 8.1 Å thick, with its lowest 57% of atoms held and Al outermost. In rev-vdW-DF2 it had the lowest surface energy of 23 endings of 9 low-index faces that aren't polar, each in its smallest cell, at chemical potentials midway between those of the film's equilibria with its two neighbouring solids. In rev-vdW-DF2's tests of this slab with Cl, CO and an adatom, a finer k-mesh than the energies' moved an energy of adsorption by up to 0.03 eV (1.9%), a wider cell (where the site was the same) by 0.007 eV (0.5%), and more held layers by 0.07 eV (4.5%), where the percentages are of those energies' mean size.", "method": "Plane-wave PAW DFT in our DFT code. rev-vdW-DF2 made the structures and vibrations, from starts that learned potentials proposed, and r²SCAN+rVV10, optB88-vdW and RPBE are single points on those structures. optB88-vdW is close kin to rev-vdW-DF2, so their agreement shows little. RPBE has no dispersion, so it binds large fragments too weakly, to the slab and to each other. A star marks what is adsorbed. Energies are electronic, with no zero-point energy unless they say so. PET-MAD ran with D3 dispersion. The slab is Al66Ti18, with its lowest 48 atoms held, in a cell of 1.40 nm² by 30 Å, with a dipole correction. Its k-mesh is 2×2 shifted for structures and 3×3 shifted for energies, which are extrapolated from a Gaussian smearing of 0.2 eV. Each energy had a search for lower electronic states. rev-vdW-DF2's also tested for a magnet, and the other methods have spin only where it found one. In a bond or a structure the slab's atoms are marked (s) and the layer's (l), and z is from the slab's highest atom under the layer alone. Atoms count as bonded within 1.22 times the sum of their covalent radii plus 0.1 Å, and hollows of different stacking aren't told apart. Wavenumbers are with the slab held still, so by the reduced mass the stretch of a bond to one of its atoms is too low, by up to about half where that atom is much the lighter. The layer is held still too, so the stretch of a heavy atom's bond to one of its light atoms can be several times too low. The layer's copies are spectators, and whatever the equation names is added to them. Every structure has that same count, which stay whole on the slab but are arranged anew, and its energy is taken against the layer alone, as its own search arranged it, which needn't be the lowest way. What is added can squeeze the spectators into the rest of a small cell, which can cost more than on a wide face at this coverage. Only a metal atom that is added, bare or in a complex, may bond to spectators, and not if one of its ligands is their like. Any other bond to one counts as another species, and so as another step. Whether such a layer would form, or last at a process's temperature, isn't tested here.", "the_layer_alone_in_rev-vdW-DF2": {"copies_by_their_bonds": {"C to 1 Al": 8}}, "known_errors": ["Against 9 binding energies of H, O and small molecules on Ru, Rh and Ir, derived from measurements, the mean absolute error was 0.33 eV (29% of the mean size) in rev-vdW-DF2, 0.49 (43%) in r²SCAN+rVV10, 0.33 (29%) in optB88-vdW and 0.29 (25%) in RPBE. In rev-vdW-DF2, all of them were too strong. RPBE's error is mostly that of NH₃ and two alkanes, which it binds too weakly or not at all. In rev-vdW-DF2, 7 differences between them of over 0.2 eV (0.61 on average) were 25% off, and 100% had the right sign. So rev-vdW-DF2 missed our pass mark (0.2 eV and 25%, with differences under 50% off and 85% right in sign). Trends between faces are barely tested. No measured case had a halogen, a precursor or a large ligand, or was on Mo or a compound.", "In all 26 whole reactions that were checked against tabulated enthalpies (of metal halides, carbonyls and RuO₄), all four methods put the way from the gaseous precursor to the film too far uphill, by a mean 1.6 to 1.9 eV a molecule (47% to 57% of the mean size). Their spread doesn't show this error, and how it's shared among the steps is unknown.", "That check is of clean faces. Among spectators only two values were checked, water's binding among O on Ru and CO's barrier to burning among O on Rh (with 0.44 of a layer, against the measured 0.5), and the mean absolute error was 0.18 eV (20% of the mean size) in rev-vdW-DF2, 0.33 (37%) in r²SCAN+rVV10, 0.18 (21%) in optB88-vdW and 0.27 (30%) in RPBE. These are too few for a pass.", "A lower arrangement may exist. A fragment that is no step's reactant has seldom had such a start.", "Of 161 random states and tops on covered faces, a search twice as long from another seed found one lower by over 0.1 eV for 29 (18%), by 1.12 eV at most, and only a higher one for 25. It found one for 1 of the 2 that had none.", "In 14 random cases with no spin in the narrower cells, VASP's r²SCAN+rVV10 gave the saddles' heights over their two ends within 0.008 eV of this program's on average (1.0% of their mean size), and 0.04 eV at worst."], "search": "The learned potential PET-MAD relaxed 56 starts, and then 96 changes to the lowest. The starts brought the free molecule down onto the layer or into a hole in it, or took its poses from the clean face, so a lower form may lie behind a barrier. Some were set aside, as one of the slab's atoms left its site (21 starts); two spectators came within bonding distance (2 starts). Another learned potential relaxed the lowest again. DFT relaxed 5 of the proposed structures.", "reaction": "TiI4(g) → TiI4*", "its_energy_eV": {"covered": {"rev-vdW-DF2": -0.48, "r²SCAN+rVV10": -0.5, "optB88-vdW": -0.69, "RPBE": 0.3, "range": "0.99 eV, 201% of their mean size (0.21 eV without RPBE)", "signs": "differ, but only by RPBE's"}, "clean": {"rev-vdW-DF2": -2.44, "r²SCAN+rVV10": -2.67, "optB88-vdW": -2.42, "RPBE": -1.05}}, "rise_from_the_clean_face_eV": {"rev-vdW-DF2": 1.95, "r²SCAN+rVV10": 2.17, "optB88-vdW": 1.73, "RPBE": 1.35, "range": "0.82 eV, 46% of their mean size (0.44 eV without RPBE)", "signs": "agree"}, "in_rev-vdW-DF2": {"bonded": "it lies clear of the slab", "bonded_on_the_clean_face": "Ti to 4 Al and 1 Ti; I to 1 Al (×4)", "bonds_to_the_slab_Å": "none, and the nearest contact is 6.02 Å", "own_bonds_Å": {"Ti1–I2": 2.56, "Ti1–I3": 2.56, "Ti1–I4": 2.55, "Ti1–I5": 2.56}, "bader_charge_e": "not given, as its basins were doubtful", "work_function_eV": {"the_layer_alone": 4.45, "with_it": 4.76}, "wavenumbers_cm-1": "6 9 18 20 22 26 50 51 62 62 63 150 309 311 316", "to_the_nearest_spectators_Å": ["Ti1–H(l) 3.16", "I2–H(l) 3.18", "I2–H(l) 3.31"], "structure_Å": "Ti1 0.00 0.00 6.56; I2 2.11 -1.14 5.66; I3 -0.15 2.41 5.69; I4 0.11 0.04 9.11; I5 -2.06 -1.33 5.84; H(l) 0.07 0.23 3.41; H(l) 2.83 1.37 3.83; H(l) 0.17 -3.11 3.85"}, "notes": ["TiI4* is bound differently on the clean face (Ti to 4 Al and 1 Ti; I to 1 Al (×4)), so the two faces' values are of unlike states."], "doubts": ["Some of these results are doubtful; see the notes after them."], "notes_on_the_results": {"doubts": ["TiI4* on the clean face has a moment in r²SCAN+rVV10 that differs from rev-vdW-DF2's by over 2 μB, so that energy may include the slab's own magnetism."]}, "run_times": ["a search for a fragment's layers with the learned potential PET-MAD (182 atoms): 11,547 s on 16 vCPUs (AMD EPYC).", "anneals by molecular dynamics, and relaxations with a learned potential, and not DFT (140 atoms): 46 s on one shared H100.", "relaxations with a learned potential, and not DFT, 2 runs (140 to 145 atoms): 2 to 3 s each on one shared H100.", "rev-vdW-DF2 relaxation of a slab in our DFT code, 9 runs (140 to 145 atoms): 235 to 680 s each on 16 vCPUs (AMD EPYC, Intel Xeon).", "rev-vdW-DF2 single point on a slab in our DFT code, with a search for lower electronic states, 4 runs (140 to 145 atoms): 42 to 748 s each on 16 vCPUs (AMD EPYC, Intel Xeon).", "a search for a fragment's poses with the learned potential PET-MAD (89 atoms): 531 s on 16 vCPUs (AMD EPYC).", "a search for a fragment's poses among spectators with the learned potential PET-MAD (145 atoms): 1,618 s on 16 vCPUs (Intel Xeon).", "r²SCAN+rVV10 single point on a slab in our DFT code, with a search for lower electronic states, 2 runs (140 to 145 atoms): 153 to 210 s each on 16 vCPUs (AMD EPYC, Intel Xeon).", "optB88-vdW single point on a slab in our DFT code, with a search for lower electronic states, 2 runs (140 to 145 atoms): 53 to 65 s each on 16 vCPUs (AMD EPYC, Intel Xeon).", "RPBE single point on a slab in our DFT code, with a search for lower electronic states, 2 runs (140 to 145 atoms): 79 to 128 s each on 16 vCPUs (Intel Xeon).", "rev-vdW-DF2 force constants of an adsorbate by finite differences in our DFT code (145 atoms): 388 s on 16 vCPUs (AMD EPYC)."]}